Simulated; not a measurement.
{"formula": "Cd4SeS3", "space_group": "R3m", "property": "point defect", "of": {"defect": "S vacancy", "site": ["S", "3a", 0, 0, 0.5582]}, "method": {"name": "DD-RSH-CAM supercell at one k-point, with the atoms held where r²SCAN+rVV10 left them after a search in PBEsol, and corrected for its size", "program": "VASP 6.6.1, with our DFT code for the band gap and the permittivities, and pydefect 0.10.1 for the correction", "known_error": "Seven anion vacancies' levels were 0.2 eV from measured ones on average."}, "notes": ["VASP then ran DD-RSH-CAM on four of the defect's structures and on the perfect cell, with the atoms held. Those are the states that were stable in r²SCAN or might become so, and the hybrid hasn't tested any other charge. The valence-band top is the perfect cell's highest level, moved by r²SCAN's step from its k-point to the true top, and the gap of 2.2 eV is DD-RSH-CAM's by our DFT code. DD-RSH-CAM's share of exact exchange falls from 100% at short range to 17% at long range, which is the inverse of the crystal's electronic permittivity, and is half way between at 0.4 Å.", "The remaining notes are on the crystal's structure and ground state.", "The gap in r²SCAN+rVV10 is typically 20 to 30% too narrow, by our tests."], "caution": "Some of these results are doubtful; see the notes after them.", "structure": {"cell": {"a": 4.179, "c": 40.993}, "sites": [["Cd", "3a", 0, 0, 0], ["Cd", "3a", 0, 0, 0.2447], ["Cd", "3a", 0, 0, 0.4964], ["Cd", "3a", 0, 0, 0.7481], ["Se", "3a", 0, 0, 0.3091], ["S", "3a", 0, 0, 0.0617], ["S", "3a", 0, 0, 0.5582], ["S", "3a", 0, 0, 0.8099]], "relaxed_in": "r²SCAN+rVV10", "starting_structure": "a calculated one from the Alexandria database"}, "values": {"host_band_gap_eV": 2.22, "stable_charges": [2, 0], "further_charges_may_be_stable": true, "transition_levels": [{"charges": "+2/0", "above_valence_band_eV": 1.47, "below_conduction_band_eV": 0.76}]}, "ground_state": {"method": "r²SCAN+rVV10", "program": "our DFT code", "energy_above_hull_meV_per_atom": 7, "magnetic_order": "none"}, "notes_on_the_results": {"notes": ["Charges from +2 to 0 were calculated, in a supercell of 56 atoms whose images lie 11.1 Å apart. There, at one mean-value k-point, away from Γ, VASP relaxed nine defect structures with PBEsol, and then, with r²SCAN+rVV10, the best at each charge that the defect held. A relaxation stops, often at its first step in the second functional, once it is predicted to gain under 4 meV more in the first or 8 meV in the second, and that gain is counted. One that runs out of steps may have up to 50 meV left. The size correction (after Kumagai and Oba) uses a static permittivity of 9.2. Of three sites it is on the one that is lowest at a charge of +2, by 0.11 and 0.14 eV in PBEsol. Its other charges were started only there, and on another site its levels may differ.", "As the Fermi level rises through the gap, the defect's charge goes from +2 to 0. (+2/0) lies 1.47 eV above the valence-band top and 0.76 eV below the conduction-band bottom. It takes more than one electron at once (negative U), and there the charge +1 lies 0.48 eV higher. No negative state was found to be stable in the gap.", "Counting from the valence-band top, the study from r²SCAN+rVV10's energies, in HSE06's gap of 1.7 eV, has (+2/0) at 0.85 eV. That puts (+2/0) 0.87 eV below HSE06's conduction-band bottom.", "At a charge of +2, its 4 nearest Cd (at first 2.54 Å away) move about 0.65 Å outwards. At a charge of 0, its 4 nearest Cd (at first 2.54 Å away) move by up to 0.6 Å outwards and 0.6 Å inwards.", "No run was made at a negative charge, since the search stops where PBEsol shows no level of the defect's own for more electrons, so such a state isn't ruled out.", "The remaining notes are on the crystal's structure and ground state.", "Another structure of this formula, one from Alexandria in space group Pmn2_1, lies 5 meV per atom below the crystal."]}, "run_times": {"this_property": ["Our DFT code, r²SCAN DFPT permittivity and Born charges with their ground state (8 atoms, 128 k-points, 432-point k-mesh for the density and further k-points of its own for the field's response): 58 s on 16 vCPUs (AMD EPYC).", "Our DFT code, RPA@r²SCAN dielectric matrix at one q-point with its ground state (8 atoms, 4 k-points, 862 empty bands, 150 eV screening cutoff): 16 s on 16 vCPUs (AMD EPYC).", "Our DFT code, DD-RSH-CAM single point (8 atoms, 100 k-points): 56 s on 16 vCPUs (AMD EPYC).", "Our DFT code, r²SCAN single point, 2 runs (8 atoms): 6 s (64 k-points) and 13 s (196 k-points) on 4 vCPUs (AMD EPYC).", "Our DFT code, r²SCAN single point with band energies, 3 runs (8 atoms): from 8 s (64 k-points, bands at 7 k-points) to 15 s (64 k-points, bands at 41 k-points) on 4 vCPUs (AMD EPYC), summing to 33 s.", "Our DFT code, HSE06 single point (8 atoms, 100 k-points): 40 s on 16 vCPUs (AMD EPYC).", "Our DFT code, r²SCAN DFPT Γ-point phonons, permittivity and Born charges with their ground state (8 atoms, 128 k-points, 432-point k-mesh for the density and further k-points of its own for the field's response): 83 s on 16 vCPUs (AMD EPYC).", "pydefect, finite-size charge corrections, 14 runs: 2 to 3 s each on 4 vCPUs, summing to 32 s.", "Its runs, timed or not, include those on the perfect crystal, and the semilocal search for the defect's structures."]}}